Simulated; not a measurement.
{"formula": "ScNbO4", "space_group": "Pnc2", "property": "Bader charges", "method": {"name": "r²SCAN, with Bader's analysis of the density", "program": "our DFT code", "known_error": "In our tests on over 100 crystals, our DFT code's and VASP's mean charges of an element differed by 0.01 e in the median, and by about 0.3 e at most, in perchlorates, where our DFT code's match a calculation with all the electrons."}, "notes": ["A Bader charge is not an oxidation state: in a salt it's usually smaller, and in an alloy it also counts how the atoms share the space.", "Our own script averages the atoms' charges, and gives any maximum of the density on a bond between two like atoms of a non-metal or metalloid to those atoms.", "The remaining notes are on the crystal's structure and ground state.", "In a wide-gap oxide of Ti, V, Nb, Ta, Mo or W, the gap in r²SCAN is typically 0 to 15% below the measured edge of absorption, by our tests."], "structure": {"cell": {"a": 5.104, "b": 4.813, "c": 5.705}, "sites": [["Sc", "2a", 0, 0, 0], ["Nb", "2b", 0.5, 0, 0.3667], ["O", "4c", 0.189, 0.2115, 0.2853], ["O", "4c", 0.337, 0.7397, 0.5658]], "relaxed_in": "r²SCAN", "starting_structure": "a calculated one from the Alexandria database"}, "values": {"mean_charges_e": {"Sc": 2.15, "Nb": 2.87, "O": -1.26}, "mean_basin_volumes_Å3": {"Sc": 8.5, "Nb": 9.1, "O": 13.1}}, "ground_state": {"method": "r²SCAN", "program": "our DFT code", "energy_above_hull_meV_per_atom": 14, "magnetic_order": "none"}, "notes_on_the_results": {"notes": ["The remaining notes are on the crystal's structure and ground state.", "The crystal lies 14 meV per atom above another structure of this formula, one from the Materials Project in space group P2/c."]}, "run_times": {"this_property": ["Our DFT code, r²SCAN single point with Bader charges (12 atoms, 256 k-points): 25 s on 4 vCPUs (AMD EPYC)."]}}